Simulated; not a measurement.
{"formula": "Sr3GaHO4", "space_group": "I4/mcm", "property": "relaxed structure and formation energy", "method": {"name": "r²SCAN", "program": "dft", "known_error": "On oxides and halides in our tests, it missed measured formation enthalpies by 0.07 eV per atom and volumes by 1% on average. Its competing phases and elements may have used any of our builds. Put on one zero, their energies agreed within 0.13 meV per atom in nine of ten, but about one magnetic run in fifty ended in another state."}, "notes": ["A learned potential took the relaxation's first steps, and DFT finished it. No distortion of lower symmetry was looked for, except any that an order of spins or orbitals brings, so the crystal may be unstable against one.", "The hull is built from a list of measured and predicted phases of these elements, in the same method. Most of those were relaxed by a learned potential and then loosely by DFT, which in a few left the potential's cell as it was.", "A label such as Sr1 counts that element's sites, in the structure's order.", "Our list of phases has no other structure of this formula, so none was compared.", "The gap in r²SCAN is typically 20 to 30% too narrow, by our tests."], "structure": {"cell": {"a": 6.749, "c": 11.391}, "sites": [["Sr", "4a", 0, 0, 0.25], ["Sr", "8h", 0.1666, 0.6666, 0], ["Ga", "4b", 0, 0.5, 0.25], ["O", "16l", 0.1479, 0.6479, 0.3555], ["H", "4c", 0, 0, 0]], "relaxed_in": "r²SCAN", "before_relaxation": {"source": "a guess, made by putting other elements into another crystal's structure, and relaxing or resizing it with learned potentials", "space_group": "I4/mcm", "cell": {"a": 6.747, "c": 11.386}, "sites": [["Sr", "4a", 0, 0, 0.25], ["Sr", "8h", 0.1663, 0.6663, 0], ["Ga", "4b", 0, 0.5, 0.25], ["O", "16l", 0.148, 0.648, 0.3558], ["H", "4c", 0, 0, 0]]}}, "values": {"formation_energy_eV_per_atom": -2.439, "energy_above_hull_meV_per_atom": 0, "cohesive_energy_eV_per_atom": 4.87, "band_gap_eV": 4.96, "gap_is_direct": true, "least_direct_gap_eV": 4.96, "density_g_per_cm3": 5.09, "volume_Å3_per_atom": 14.41, "magnetic_order": "none", "dimensions_of_bonding": 3, "is_polar": false, "nearest_neighbours_Å": {"Ga–O": 1.85, "Sr–O": 2.42, "Sr–H": 2.52}, "neighbours": {"Sr1": "8 O at 2.84 Å and 2 H at 2.85 Å", "Sr2": "6 O (2 at 2.42 and 4 at 2.69 Å) and 2 H at 2.52 Å", "Ga": "4 O at 1.85 Å [GaO₄ tetrahedron, angles 99 to 115°]", "O": "1 Ga at 1.85 Å and 5 Sr (1 at 2.42, 2 at 2.69 and 2 at 2.84 Å)", "H": "6 Sr (4 at 2.52 and 2 at 2.85 Å)"}, "shortest_distances_of_other_pairs_Å": {"Sr–Sr": 3.18, "Sr–Ga": 3.26}, "lowest_mixture_of_other_formulas": [{"formula": "Sr4Ga2O7", "space_group": "P2_1/c", "share_of_atoms": 0.433, "formation_energy_eV_per_atom": -2.713, "structure_is_by_analogy": true}, {"formula": "SrO", "space_group": "Fm-3m", "share_of_atoms": 0.289, "formation_energy_eV_per_atom": -2.976, "structure_is_from": "the Materials Project"}, {"formula": "Sr(OH)2", "space_group": "Pnma", "share_of_atoms": 0.167, "formation_energy_eV_per_atom": -1.973, "structure_is_from": "the Materials Project"}, {"formula": "SrGa2H2", "space_group": "P-3m1", "share_of_atoms": 0.111, "formation_energy_eV_per_atom": -0.515, "structure_is_from": "the Materials Project"}], "energy_above_that_mixture_meV_per_atom": -17}, "notes_on_the_results": {"notes": ["Through its 8 O and 2 H, Sr1 shares faces with 8 Sr, edges with 4 Sr and 4 Ga, and corners with 10 Sr. Through its 6 O and 2 H, Sr2 shares faces with 9 Sr, edges with 2 Ga, and corners with 6 Sr and 2 Ga. Through its 4 O, Ga shares edges with 8 Sr, and corners with 4 Sr.", "The formation energy is relative to fcc Sr (ferromagnetic in r²SCAN, unlike the real metal; the moments lower that metal by about 8 meV per Sr atom), α-Ga, O₂ molecules and H₂ molecules.", "The relaxed crystal is itself among the listed phases, one built by analogy with a form of Sr₃GaO₄F.", "No moments survive from a start with parallel spins.", "The band gap is direct, at Γ."]}, "run_times": {"relaxation_and_ground_state": ["The learned potential PET-MAD, first guess at the structure, which DFT may not use (18 atoms): 14 s on 4 vCPUs (Intel Xeon).", "r²SCAN single point, 2 runs (18 atoms): 13 s (32 k-points, spin-polarised) and 17 s (144 k-points) on 4 vCPUs (Intel Xeon).", "r²SCAN relaxation (18 atoms, 32 k-points, 4 steps): 15 s on 4 vCPUs (Intel Xeon).", "r²SCAN single point with band energies, 2 runs (18 atoms, 32 k-points): 10 s (bands at 3 k-points) and 23 s (bands at 42 k-points) on 4 vCPUs (Intel Xeon).", "Together these used 6.1 vCPU-minutes."]}}